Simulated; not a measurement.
{"formula": "Sc3Ni4Si4", "space_group": "Immm", "property": "surface energy and work function", "of": {"face": "(1 2 1)", "termination": "Ni, with Si at 0.16 Å beneath it as cut"}, "method": {"name": "r²SCAN on a slab", "program": "dft", "known_error": "In our r²SCAN tests, work functions were 0.2 eV too low on average and up to 0.7 (37 faces of 16 crystals), and five elements' mean surface energies within 21% of measurement; compounds' are untested."}, "notes": ["The slab has no spin, so any moment that Ni would take up at the face is left out.", "The surface stress is rough: in our test on one face of a metal, it went from 0.8 to 1.9 N/m with the mesh and the thickness.", "The cut breaks 15.6 Sc–Ni (2.78 to 3.20 Å), 12.5 Sc–Si (2.72 to 2.77 Å), 9.4 Ni–Si (2.34 to 2.36 Å), 6.2 Ni–Ni (2.53 to 2.74 Å), 6.2 Sc–Sc (3.59 Å) and 1.6 Si–Si (2.44 Å) bonds per nm², for the two new faces together.", "The slab is bare and stoichiometric. A learned potential (PET-OMat) chose its cut and starting positions, from which r²SCAN relaxed it. A reconstruction may have been missed, and no other thickness was tried."], "structure": {"cell": {"a": 3.831, "b": 6.436, "c": 12.578}, "sites": [["Sc", "2a", 0, 0, 0], ["Sc", "4j", 0.5, 0, 0.3739], ["Ni", "8l", 0, 0.3036, 0.3229], ["Si", "4h", 0, 0.1895, 0.5], ["Si", "4i", 0, 0, 0.2199]], "relaxed_in": "r²SCAN", "starting_structure": "a calculated one from the Materials Project", "slab": {"atoms": 55, "thickness_A": 12.1, "surface_cell": {"a": 7.32, "b": 9.11, "gamma": 105.8}}}, "values": {"surface_energy_J_per_m2": 1.7, "work_function_eV": 4.2, "tensile_surface_stress_averaged_over_directions_N_per_m": 0.4, "outer_atoms_move_out_from_slab_middle_A": {"Ni": -0.24}}, "ground_state": {"method": "r²SCAN", "program": "dft", "energy_above_hull_meV_per_atom": 0, "magnetic_order": "none"}, "run_times": {"this_property": ["The learned potential PET-OMat, first guess at the structure, which DFT may not use (11 atoms): 8 s on 4 vCPUs (Intel Xeon).", "The learned potential PET-OMat, screening and relaxations of candidate slabs, 3 runs (at most 112 atoms): from 23 s (1 face) to 4.4 min (13 faces) on 16 vCPUs (AMD EPYC), summing to 5.7 min.", "r²SCAN relaxation in a fixed cell, 3 runs (cell with vacuum, 5 steps): from 41 s (22 atoms, 60 k-points) to 77 s (55 atoms, 20 k-points) on 16 vCPUs (Intel Xeon), summing to 3.0 min.", "r²SCAN single point, 6 runs: from 36 s (11 atoms, 1,485 k-points) to 2.0 min (55 atoms, 48 k-points, cell with vacuum) on 16 vCPUs (Intel Xeon), summing to 7.2 min.", "Together these used 4.2 vCPU-hours.", "These runs were for 3 cuts of its faces together."]}}